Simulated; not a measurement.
{"formula": "Hf2CrSi2", "space_group": "C2/m", "property": "magnetic ground state among collinear orders", "method": {"name": "r²SCAN", "program": "dft", "known_error": "On metals of V to Ni other than oxides and halides in our tests, it told rightly whether a magnet has a net moment or is an antiferromagnet in 82 of 96, made strong magnets' net moments 14% too large on average, and gave moments to 13 of 22 that have no magnetic order. Its competing phases and elements may have used any of our builds. Put on one zero, their energies agreed within 0.13 meV per atom in nine of ten, but about one magnetic run in fifty ended in another state."}, "notes": ["The moments are spins alone, and a site's is that within a sphere whose radius is about 0.4 of its atom's shortest bond.", "A label such as Hf2 counts that element's sites, in the structure's order.", "The values with spin–orbit coupling rest on a further run, with no atom moved and the spins started along c. All the others leave it out.", "r²SCAN puts the magnetic metals Cr, Fe and Co too low in energy beside many of their compounds, so one that has been made can seem unstable, most of all where that element is among its competing phases.", "Plain r²SCAN's moments in the antiferromagnetic metals that we tested were about right where the measured ones are large, but 1 to 2 μB too high where those are about 2 μB or less. Plain r²SCAN also gives moments, small or large, to many metals that have no magnetic order."], "caution": "Some of these results are doubtful; see the notes after them.", "values": {"magnetic_order": "antiferromagnetic", "kind_of_order_is_decided_in_this_method": true, "net_moment_μB_per_formula_unit": 0.0, "site_moments_μB": {"Hf2": [0.08, -0.08], "Cr": [2.34, -2.34]}, "with_spin_orbit": {"sizes_of_spin_moments_μB": {"Cr": 2.33}}, "without_it_on_the_same_k_points": {"sizes_of_spin_moments_μB": {"Cr": 2.34}}, "list_of_orders": [{"order": "the ground state's order (spins opposed in all of the Cr–Cr pairs at 2.93 Å, all at 5.01 Å and all at 6.31 Å)", "energy_meV_per_magnetic_atom": -72}, {"order": "spins opposed in all of the Cr–Cr pairs at 2.93 Å, all at 5.01 Å and 2/3 at 6.31 Å", "energy_meV_per_magnetic_atom": -47}, {"order": "spins opposed in none of the Cr–Cr pairs at 2.93 Å, all at 5.01 Å and 2/3 at 6.31 Å (1.8 μB on Cr)", "energy_meV_per_magnetic_atom": -14.8}, {"order": "parallel spins (1.7 μB on Cr)", "energy_meV_per_magnetic_atom": 0}]}, "structure": {"cell": {"a": 10.159, "b": 3.872, "c": 9.459, "beta": 118.01}, "sites": [["Hf", "4i", 0.0109, 0, 0.1803], ["Hf", "4i", 0.1912, 0, 0.6066], ["Cr", "4i", 0.2788, 0, 0.1319], ["Si", "4i", 0.3678, 0, 0.9346], ["Si", "4i", 0.4824, 0, 0.617]], "relaxed_in": "r²SCAN", "starting_structure": "a calculated one from the Alexandria database"}, "ground_state": {"method": "r²SCAN", "program": "dft", "energy_above_hull_meV_per_atom": 50}, "notes_on_the_results": {"notes": ["By their coarse meshes of k-points, the list's energies can be several meV off.", "Spins are opposed in all of the Cr–Cr pairs at 2.99 Å and in none at 3.87 Å. The spins form alternating (001) layers, 2.2 to 6.1 Å apart.", "This is the lowest state found from 19 collinear starts. The list's distances and energies, per Cr, are from rougher runs with fewer k-points, on the structure relaxed from parallel spins. With the two compared states relaxed and with the full k-points, this state lies 104 meV per Cr below parallel spins. The list leaves out further states, from +0.3 up."]}}